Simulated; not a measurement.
{"formula": "Y6C2Se2S", "space_group": "C2/m", "property": "Bader charges", "method": {"name": "r²SCAN, with Bader's analysis of the density", "program": "our DFT code", "known_error": "In our tests on over 100 crystals, our DFT code's and VASP's mean charges of an element differed by 0.01 e in the median, and by about 0.3 e at most, in perchlorates, where our DFT code's match a calculation with all the electrons."}, "notes": ["Sites are numbered by element in the order of the structure's list, and are given only where an element's atoms differ by 0.05 e or more.", "A Bader charge is not an oxidation state: in a salt it's usually smaller, and in an alloy it also counts how the atoms share the space.", "Our own script averages the atoms' charges, and gives any maximum of the density on a bond between two like atoms of a non-metal or metalloid to those atoms.", "Electrons between the atoms, as in an electride, count as an atom's unless the density has a maximum there."], "values": {"mean_charges_e": {"Y": 1.59, "C": -2.38, "Se": -1.56, "S": -1.66}, "charges_of_unlike_sites_e": {"Y1": 1.43, "Y2": 1.67}, "mean_basin_volumes_Å3": {"Y": 18.4, "C": 21.7, "Se": 31.4, "S": 26.5}}, "structure": {"cell": {"a": 6.569, "b": 11.417, "c": 6.799, "beta": 107.6}, "sites": [["Y", "4i", 0.2958, 0, 0.7847], ["Y", "8j", 0.2467, 0.1785, 0.2132], ["C", "4g", 0, 0.3307, 0], ["Se", "4h", 0, 0.1585, 0.5], ["S", "2a", 0, 0, 0]], "relaxed_in": "r²SCAN", "starting_structure": "a calculated one from the Alexandria database"}, "ground_state": {"method": "r²SCAN", "program": "our DFT code", "energy_above_hull_meV_per_atom": 12, "magnetic_order": "none"}, "run_times": {"this_property": ["Our DFT code, r²SCAN single point with Bader charges (11 atoms, 448 k-points): 16 s on 16 vCPUs (AMD EPYC)."]}}